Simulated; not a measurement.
{"formula": "Ba2In2O5", "space_group": "Ima2", "property": "core-level shift in X-ray photoemission", "of": {"line": "In 3d", "reference": "indium, in space group 139"}, "method": {"name": "r²SCAN without spin–orbit coupling, with a core electron taken out of one atom in a supercell of 72 atoms, and the valence electrons relaxed (ΔSCF). Our own script subtracts the reference crystal's result", "program": "VASP 6.6.1, with our DFT code and pydefect 0.10.1 for a charged supercell's images", "known_error": "In our tests on 16 lines of oxides with a gap, 11 shifts were 0.4 to 1.5 eV above the measured ones, by 1.1 on average, and the others, which were Ti's and those of the narrow-gap Bi₂O₂Se, were up to 0.8 below them."}, "notes": ["The hole leaves the supercell charged. The screening part includes a correction of +0.39 eV for its periodic images, with the electrons' permittivity of 4.0 to 4.4 that our DFT code gives in r²SCAN.", "Counted from the valence band's top, as the known error's measurements of such crystals are too, a shift tells as much of that top as of the atom's charge. Counted from the Fermi level, as most spectra are, the line would lie higher by up to that top's real distance from the conduction band. The top is r²SCAN's, whose error differs between kinds of state, so a small shift between two crystals with unlike tops may be the functional's.", "The sites of In are numbered as the structure lists them, and a value without a site is the mean over its atoms.", "A positive shift is a higher binding energy than the reference's. The initial-state part is from the level's depth in the ground state, and the screening part is positive where the hole is screened less well than in the reference. Satellites, vibrations and surfaces are left out.", "The level's depth is from the crystal's own cell, and the screening part from two runs of the supercell with the same settings, with the hole and without. There the hole's atom is a species of its own, and the others may have softer PAW files.", "The reference was calculated at its measured structure.", "The remaining notes are on the crystal's structure and ground state.", "The gap of an oxide of Zn, Cd, In or tetravalent Sn in r²SCAN is often half the real one."], "caution": "The crystal's structure or ground state is in some doubt; see the notes after the results.", "structure": {"cell": {"a": 16.709, "b": 6.135, "c": 5.983}, "sites": [["Ba", "8c", 0.1089, 0.0153, 0], ["In", "4a", 0, 0, 0.4952], ["In", "4b", 0.25, 0.5633, 0.0263], ["O", "4b", 0.25, 0.6332, 0.3687], ["O", "8c", 0.0081, 0.7459, 0.2488], ["O", "8c", 0.1371, 0.0537, 0.4742]], "relaxed_in": "r²SCAN", "starting_structure": "a calculated one from the Materials Project"}, "values": {"binding_energy_from_the_valence_band_top_eV": 443.16, "binding_energy_shift_eV": -0.74, "initial_state_part_eV": -2.32, "screening_part_eV": 1.58, "binding_energy_from_the_valence_band_top_by_site_eV": {"In1": 442.94, "In2": 443.38}, "binding_energy_shift_by_site_eV": {"In1": -0.96, "In2": -0.52}, "initial_state_part_by_site_eV": {"In1": -2.53, "In2": -2.11}, "screening_part_by_site_eV": {"In1": 1.57, "In2": 1.59}, "counted_from": "the valence band's top", "reference_counted_from": "the Fermi level"}, "ground_state": {"method": "r²SCAN", "program": "our DFT code", "energy_above_hull_meV_per_atom": 1, "magnetic_order": "none"}, "notes_on_the_results": {"notes": ["The remaining notes are on the crystal's structure and ground state.", "Learned potentials relaxed some other structures of this formula and put them higher, and DFT didn't calculate them, so one may still be lower."]}, "run_times": {"this_property": ["Our DFT code, r²SCAN DFPT permittivity and Born charges with their ground state (18 atoms, 64 k-points, 64-point k-mesh for the density and further k-points of its own for the field's response): 94 s on 16 vCPUs (AMD EPYC).", "pydefect, image-charge correction: 1 s on 4 vCPUs (AMD EPYC).", "Its runs, timed or not, include those on its reference."]}}